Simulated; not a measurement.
{"title": "On fluorinated β-Ga₂O₃(010), with 11.6 F per nm², one Ga atom takes 3 OCH₃ in exchange for the surface's halide", "sort": "ligand exchange", "process": "A model of a step in thermal atomic layer etching. Materials and reagents are varied systematically, so this pair needn't be a known or workable etch.", "surface": "fluorinated β-Ga₂O₃(010), with 11.6 F per nm². The reacting atom is one of the top Ga atoms, chosen for its bonds to F. It starts with 3 F and 2 O as neighbours, of which no F is terminal.", "notation": "Each energy is that of its equation's right side less the left, so it's negative where energy is released. What isn't in square brackets is a gas.", "series": [{"series": "On fluorides and fluorinated surfaces, a metal atom takes 3 OCH₃ in exchange for the surface's halide", "what_changes": "the surface", "here": "fluorinated β-Ga₂O₃(010), with 11.6 F per nm²"}, {"series": "On fluorinated β-Ga₂O₃(010), with 11.6 F per nm², one Ga atom takes 3 of an anionic ligand in exchange for the surface's halide", "what_changes": "the ligand", "here": "OCH₃"}, {"series": "On fluorinated β-Ga₂O₃(010), with 11.6 F per nm², one Ga atom takes one OCH₃ after another", "what_changes": "their number", "here": 3}, {"series": "On fluorides and fluorinated surfaces, a metal atom takes as many OCH₃ as its valence", "what_changes": "the surface", "here": "fluorinated β-Ga₂O₃(010), with 11.6 F per nm²"}], "method": {"slab": "The slab was cut from the bulk crystal, with 6 planes, of which the lowest 2 are held. Some of the top layer's O were each exchanged for two F, at places that were sought with the learned potential PET-MAD and ranked in r²SCAN+rVV10. Its back has the same ending, which is held too. For this record DFT relaxed all but the 48 held atoms of the slab's 136 (Ga₄₈O₅₆F₃₂), in a periodic cell of 11.59 by 12.21 Å at 104° (1.37 nm²) that is 30 Å high.", "dft": "Plane-wave PAW DFT in our DFT code, with a cutoff of 570 eV (around which the plane waves fade out), the Γ point alone, Gaussian smearing of 0.02 eV and a dipole correction. Each gas is one molecule in a box, at the same cutoff. Structures were converged on r²SCAN+rVV10's own forces, to 0.03 eV/Å unless a doubt says otherwise, by our optimiser, in which a learned potential only chooses the next point. Each energy is then a single point with a search for lower electronic states, magnetic ones included. The values in HSE06-D3(BJ), rev-vdW-DF2, RPBE and ωB97M-V are such single points on r²SCAN+rVV10's structures, and not those methods' own minima or saddles. RPBE has no dispersion term, so can put a state that dispersion binds, as it does a large adsorbed molecule, far too high. VASP 6.6.1 repeated r²SCAN+rVV10's single points, with its own PAW datasets and a cutoff of 600 eV.", "search": "Each changed surface was searched with the potential PET-MAD-S 1.6, learned from r²SCAN without spin, with D3(BJ) added, in 432 to 624 relaxations from random starts, short hot dynamics, ligands placed anew and hops of anions. Only forms in which every ligand is whole and bonded to the reacting atom, and no other metal atom has moved by over 1.6 Å, were counted. Those counts include a deeper search, from new starts and with more moves of anions, for the surface with 2 OCH₃ on its Ga atom and 2 F fewer, the surface with 3 OCH₃ on its Ga atom and 3 F fewer and the surface without its Ga atom and 3 F. The vacancy was also searched without the limit on moves. Molecules' shapes and spins were searched with the learned potential OrbMol-v2. DFT relaxed the lowest one or few of each, and its own lowest is given. A lower form may exist."}, "known_errors": ["This sort missed our check against the temperatures at which chlorosilanes and TiCl₄ begin to etch fluoride powders, which tests only an order. Over 17 cases, the energy of an atom's whole removal from one flat face in r²SCAN+rVV10 put 28 of 38 like pairs (74%) in the measured order, where the mark was 75% and chance gives 50%. Those cases rest on seven slabs, and no other ligand or sort of surface was tested.", "A search with twice the effort and another seed led DFT to a form of one of the changed surfaces over 0.1 eV lower in 11 of 46 repeated cases (by up to 1.33 eV). Those repeats were made without any deeper search. On halides, slabs with 1.5 to 2.1 times the atoms changed 12 cases' energies by 0.076 eV on average (2.1% of their mean size), and by at most 0.22. VASP, on the same structures and where it found the same total moments, changed 26 cases' energies by 0.035 eV on average (1.3% of their mean size), and by at most 0.18. A finer k-mesh changed 24 cases' energies by 0.007 eV on average (0.2% of their mean size), and by at most 0.08.", "With two or more ligands on the atom, one search alone can miss a far lower form. ", "Molecules and crystals passed our check of the changes between like cases, against measured or tabulated enthalpies, which include the vibrations that these energies lack. r²SCAN+rVV10's mean errors, with their shares of the enthalpies' mean size, were 0.17 eV (5%) for 19 sublimations of halides, 0.10 eV (9%) for 13 gaseous dimers and adducts, 0.31 eV (33%) for 9 gas reactions that each exchange two to four F for Cl (half of it from InF₃ alone) and 0.33 eV (35%) for 4 reactions that form gaseous acetylacetonates. In the first two groups its values mostly lie above the enthalpies. On r²SCAN+rVV10's structures the four shares were 4, 8, 50 and 52% in HSE06-D3(BJ); 11, 10, 39 and 46% in rev-vdW-DF2; 43, 42, 41 and 53% in RPBE; 4, 5, 35 and 24% in ωB97M-V.", "Energies are electronic ones, extrapolated to no smearing, with no zero-point, thermal or entropy terms and no spin–orbit coupling. They hold for this slab and coverage, and the slab's size wasn't varied for this case.", "These are differences between minima. No barrier was calculated, nor any decomposition of the ligands, and each gas is the one written molecule, though some would condense or form larger ones."], "values": [{"quantity": "energy to take up the last ligand from its acid", "definition": "[the surface with 2 OCH₃ on its Ga atom and 2 F fewer] + CH₃OH → [the surface with 3 OCH₃ on its Ga atom and 3 F fewer] + HF", "eV": {"r²SCAN+rVV10": 0.12, "HSE06-D3(BJ)": 0.1, "rev-vdW-DF2": 0.1, "RPBE": 0.65, "ωB97M-V": 0.05, "r²SCAN+rVV10 in VASP": 0.1}, "agreement": "The 4 methods with dispersion agree on the sign, and span 0.07 eV, or 58% of r²SCAN+rVV10's value. RPBE, without dispersion, has the same sign as r²SCAN+rVV10."}, {"quantity": "energy for the atom to leave with its ligands", "definition": "[the surface with 3 OCH₃ on its Ga atom and 3 F fewer] → [the surface without its Ga atom and 3 F] + Ga(OCH₃)₃", "eV": {"r²SCAN+rVV10": 5.91, "HSE06-D3(BJ)": 5.35, "rev-vdW-DF2": 4.96, "RPBE": 2.24, "ωB97M-V": 5.97, "r²SCAN+rVV10 in VASP": 5.99}, "agreement": "The 4 methods with dispersion agree on the sign, and span 1.01 eV, or 17% of r²SCAN+rVV10's value. RPBE, without dispersion, has the same sign as r²SCAN+rVV10."}, {"quantity": "energy for the atom to leave as its plain halide", "definition": "[the starting surface] → [the surface without its Ga atom and 3 F] + GaF₃", "eV": {"r²SCAN+rVV10": 4.97, "HSE06-D3(BJ)": 4.35, "rev-vdW-DF2": 3.98, "RPBE": 2.21, "ωB97M-V": 4.9, "r²SCAN+rVV10 in VASP": 5.04}, "agreement": "The 4 methods with dispersion agree on the sign, and span 0.99 eV, or 20% of r²SCAN+rVV10's value. RPBE, without dispersion, has the same sign as r²SCAN+rVV10."}, {"quantity": "energy of the whole removal from this site", "definition": "[the starting surface] + 3 CH₃OH → [the surface without its Ga atom and 3 F] + Ga(OCH₃)₃ + 3 HF", "eV": {"r²SCAN+rVV10": 5.78, "HSE06-D3(BJ)": 5.13, "rev-vdW-DF2": 4.71, "RPBE": 3.19, "ωB97M-V": 5.7, "r²SCAN+rVV10 in VASP": 5.81}, "agreement": "The 4 methods with dispersion agree on the sign, and span 1.07 eV, or 19% of r²SCAN+rVV10's value. RPBE, without dispersion, has the same sign as r²SCAN+rVV10."}, {"quantity": "energy of the vacancy's healing", "definition": "[the surface without its Ga atom and 3 F] → [the surface without its Ga atom and 3 F, with its other metal atoms free to change sites]", "eV": {"r²SCAN+rVV10": -1.22, "HSE06-D3(BJ)": -1.05, "rev-vdW-DF2": -0.94, "RPBE": -0.64, "ωB97M-V": -1.12, "r²SCAN+rVV10 in VASP": -1.25}, "agreement": "The 4 methods with dispersion agree on the sign, and span 0.28 eV, or 23% of r²SCAN+rVV10's value. RPBE, without dispersion, has the same sign as r²SCAN+rVV10."}, {"quantity": "dimerisation energy of the product", "definition": "2 Ga(OCH₃)₃ → (Ga(OCH₃)₃)₂", "eV": {"r²SCAN+rVV10": -2.2, "HSE06-D3(BJ)": -2.07, "rev-vdW-DF2": -1.85, "RPBE": -1.21, "ωB97M-V": -2.17, "r²SCAN+rVV10 in VASP": -2.2}, "agreement": "The 4 methods with dispersion agree on the sign, and span 0.35 eV, or 16% of r²SCAN+rVV10's value. RPBE, without dispersion, has the same sign as r²SCAN+rVV10."}, {"quantity": "energy to take up the last ligand from another reagent", "definition": "[the surface with 2 OCH₃ on its Ga atom and 2 F fewer] + Si(CH₃)₃(OCH₃) → [the surface with 3 OCH₃ on its Ga atom and 3 F fewer] + SiF(CH₃)₃", "eV": {"r²SCAN+rVV10": -0.43, "HSE06-D3(BJ)": -0.41, "rev-vdW-DF2": -0.4, "RPBE": 0.04, "ωB97M-V": -0.46, "r²SCAN+rVV10 in VASP": -0.43}, "agreement": "The 4 methods with dispersion agree on the sign, and span 0.06 eV, or 14% of r²SCAN+rVV10's value. RPBE, without dispersion, has the opposite sign to r²SCAN+rVV10."}, {"quantity": "energy of the whole removal from this site by that reagent", "definition": "[the starting surface] + 3 Si(CH₃)₃(OCH₃) → [the surface without its Ga atom and 3 F] + Ga(OCH₃)₃ + 3 SiF(CH₃)₃", "eV": {"r²SCAN+rVV10": 4.14, "HSE06-D3(BJ)": 3.6, "rev-vdW-DF2": 3.21, "RPBE": 1.34, "ωB97M-V": 4.15, "r²SCAN+rVV10 in VASP": 4.21}, "agreement": "The 4 methods with dispersion agree on the sign, and span 0.94 eV, or 23% of r²SCAN+rVV10's value. RPBE, without dispersion, has the same sign as r²SCAN+rVV10."}], "notes": ["In the search for the surface with 3 OCH₃ on its Ga atom and 3 F fewer, the learned potential met a form 0.12 eV below its own lowest, in which a ligand was no longer bonded to the reacting atom, and which DFT didn't calculate. That form was passed over, so the state may be metastable.", "The energies of leaving and removal are to the vacancy at the atom's own site. Adding the energy of healing gives them once its neighbours have moved."], "states": {"about": "All of these are r²SCAN+rVV10's, unless a key names another method. An atom's number is its place in the cell, and a bonded neighbour is any atom within about 1.3 times the sum of the covalent radii. A slab's gap and edges are those of the whole thin slab at its k-points, surface states and underside included, so they aren't the material's own. Where a molecule has no bound empty level, its LUMO is a state of its box. The dipole is the whole cell's, and is positive where its positive end is on top. Numbers differ from state to state. Positions are those of the reacting atom, its ligands and their bonded neighbours, or of the atoms around a vacancy, with the vacuum along +z.", "each": [{"state": "the starting surface", "formula": "Ga₄₈O₅₆F₃₂", "bonded_neighbours_Å": {"Ga125": "O102 1.85, O116 1.87, F109 1.93, F131 1.94, F129 1.98"}, "bonds_that_tie_it_to_the_surface_Å": {"Ga125": [1.85, 1.87, 1.93, 1.94, 1.98]}, "bader_charges_e": {"Ga125": 2.11}, "gap_eV": {"r²SCAN+rVV10": 3.34, "HSE06-D3(BJ)": 4.58}, "band_edges_from_the_vacuum_eV": {"r²SCAN+rVV10": {"highest_filled": -8.92, "lowest_empty": -5.59}, "HSE06-D3(BJ)": {"highest_filled": -9.83, "lowest_empty": -5.24}}, "dipole_e_Å": 0.0, "positions_Å": "O102 4.33 -0.01 13.62; F109 5.69 2.14 14.81; O116 2.88 2.11 14.84; Ga125 4.26 0.91 15.23; F129 5.79 0.00 16.08; F131 2.89 0.00 16.27"}, {"state": "the surface with 2 OCH₃ on its Ga atom and 2 F fewer", "formula": "Ga₄₈C₂H₆O₅₈F₃₀", "other_starts_relaxed_by_dft_lie_higher_by_eV": [0.05, 0.05, 0.09], "bonded_neighbours_Å": {"Ga125": "O102 1.86, O116 1.90, O140 2.00, O135 2.01, F109 1.97"}, "bonds_that_tie_it_to_the_surface_Å": {"Ga125": [1.86, 1.9, 1.97]}, "ligands'_bonds_to_metal_atoms_Å": ["OCH₃: O135–Ga125 2.01, O135–Ga127 1.92", "OCH₃: O140–Ga125 2.00, O140–Ga126 1.97"], "rise_from_its_starting_place_Å": 0.03, "bader_charges_e": {"Ga125": 2.03, "O135": -1.19, "O140": -1.18, "sum over the ligands": -1.2}, "gap_eV": {"r²SCAN+rVV10": 3.29, "HSE06-D3(BJ)": 4.53}, "dipole_e_Å": 0.59}, {"state": "the surface with 3 OCH₃ on its Ga atom and 3 F fewer", "formula": "Ga₄₈C₃H₉O₅₉F₂₉", "bonded_neighbours_Å": {"Ga124": "O102 1.85, O115 1.92, O134 1.96, O144 2.01, O139 2.08"}, "bonds_that_tie_it_to_the_surface_Å": {"Ga124": [1.85, 1.92]}, "ligands'_bonds_to_metal_atoms_Å": ["OCH₃: O134–Ga97 2.02, O134–Ga124 1.96", "OCH₃: O139–Ga124 2.08, O139–Ga125 1.93", "OCH₃: O144–Ga124 2.01, O144–Ga126 1.93"], "rise_from_its_starting_place_Å": 0.04, "bader_charges_e": {"Ga124": 2.0, "O134": -1.22, "O139": -1.19, "O144": -1.19, "sum over the ligands": -1.86}, "gap_eV": {"r²SCAN+rVV10": 3.28, "HSE06-D3(BJ)": 4.52}, "band_edges_from_the_vacuum_eV": {"r²SCAN+rVV10": {"highest_filled": -7.9, "lowest_empty": -4.61}, "HSE06-D3(BJ)": {"highest_filled": -8.78, "lowest_empty": -4.26}}, "dipole_e_Å": 0.71, "positions_Å": "Ga97 7.19 1.91 13.63; O102 4.36 -0.02 13.62; O115 2.90 2.08 14.79; Ga124 4.29 0.84 15.27; Ga125 7.31 -0.92 15.24; Ga126 1.58 -0.89 15.24; O134 5.76 2.11 15.04; C135 6.21 2.68 16.30; H136 7.01 2.10 16.73; H137 6.54 3.72 16.14; H138 5.36 2.75 16.99; O139 5.81 -0.21 16.23; C140 5.49 -1.07 17.36; H141 6.39 -1.57 17.72; H142 5.09 -0.45 18.17; H143 4.75 -1.81 17.07; O144 2.85 0.01 16.38; C145 2.41 0.86 17.47; H146 1.76 0.28 18.12; H147 3.28 1.19 18.03; H148 1.87 1.73 17.09"}, {"state": "CH₃OH", "formula": "CH₄O", "bonded_neighbours_Å": {"H1": "O2 0.96"}, "bader_charges_e": {"H1": 0.56, "O2": -1.11}}, {"state": "HF", "formula": "HF", "bonded_neighbours_Å": {"H1": "F2 0.92"}, "bader_charges_e": {"H1": 0.72, "F2": -0.72}}, {"state": "the surface without its Ga atom and 3 F", "formula": "Ga₄₇O₅₆F₂₉", "other_starts_relaxed_by_dft_lie_higher_by_eV": [0.31], "bonded_neighbours_Å": {"Ga125": "F129 1.74, O103 1.90, O102 1.94, O115 1.96, O113 2.07", "O115": "Ga117 1.78, Ga99 1.89, Ga125 1.96", "O102": "Ga81 1.84, Ga98 1.87, Ga125 1.94", "Ga117": "F131 1.72, F110 1.94, O115 1.78, O90 1.88", "F129": "Ga125 1.74", "F127": "Ga124 1.72", "Ga97": "O112 1.91, O101 1.92, O85 1.93, O105 2.07, O73 2.13, F110 1.94", "Ga124": "F127 1.72, F109 1.87, O114 1.83, O101 1.87"}, "gap_eV": {"r²SCAN+rVV10": 3.19, "HSE06-D3(BJ)": 4.46}, "dipole_e_Å": -0.48, "positions_Å": "Ga97 4.27 13.74 13.60; O102 1.35 11.76 13.66; O115 -0.17 13.72 14.86; Ga117 1.11 14.94 15.05; Ga124 4.48 10.82 15.21; Ga125 -0.06 11.77 14.98; F127 4.19 11.77 16.62; F129 -0.16 11.69 16.72"}, {"state": "Ga(OCH₃)₃", "formula": "GaC₃H₉O₃", "other_starts_relaxed_by_dft_lie_higher_by_eV": [0.08], "bonded_neighbours_Å": {"Ga1": "O2 1.76, O12 1.76, O7 1.76"}, "bader_charges_e": {"Ga1": 1.86, "O2": -1.18, "O7": -1.18, "O12": -1.18}, "homo_lumo_gap_eV": {"r²SCAN+rVV10": 5.12, "HSE06-D3(BJ)": 6.21}, "positions_Å": "Ga1 8.48 8.50 9.61; O2 8.95 7.18 8.54; C3 9.52 7.47 7.26; H4 8.90 7.03 6.48; H5 9.62 8.54 7.07; H6 10.51 7.01 7.21; O7 8.72 10.17 9.11; C8 8.36 11.24 9.98; H9 7.83 10.90 10.88; H10 9.26 11.78 10.29; H11 7.71 11.93 9.44; O12 7.77 8.15 11.18; C13 7.57 6.80 11.59; H14 6.50 6.62 11.73; H15 7.95 6.07 10.86; H16 8.08 6.63 12.54"}, {"state": "GaF₃", "formula": "GaF₃", "bonded_neighbours_Å": {"Ga1": "F4 1.72, F2 1.72, F3 1.72"}, "bader_charges_e": {"Ga1": 2.07, "F4": -0.69}}, {"state": "the surface without its Ga atom and 3 F, with its other metal atoms free to change sites", "formula": "Ga₄₇O₅₆F₂₉", "other_starts_relaxed_by_dft_lie_higher_by_eV": [0.27, 0.5], "bonded_neighbours_Å": {"Ga124": "O112 1.88, O114 1.89, O102 1.91, O103 1.95, F127 1.94", "O114": "Ga116 1.81, Ga124 1.89, Ga99 1.94", "O102": "Ga81 1.82, Ga98 1.89, Ga124 1.91", "Ga116": "F130 1.72, F126 1.92, O114 1.81, O90 1.85", "F127": "Ga125 1.87, Ga124 1.94", "Ga97": "O85 1.89, O111 1.89, O101 1.93, O105 2.02, O73 2.20, F126 1.94", "Ga98": "O86 1.87, O112 1.88, O102 1.89, O107 1.96, O74 1.98", "Ga125": "F128 1.86, F127 1.87, F110 1.90, F109 1.90, O103 2.02, O104 2.03"}, "gap_eV": {"r²SCAN+rVV10": 3.37, "HSE06-D3(BJ)": 4.61}, "dipole_e_Å": -0.31}, {"state": "(Ga(OCH₃)₃)₂", "formula": "Ga₂C₆H₁₈O₆", "other_starts_relaxed_by_dft_lie_higher_by_eV": [0.11], "bonded_neighbours_Å": {"Ga1": "O12 1.77, O2 1.78, O7 1.91, O18 1.93", "Ga17": "O28 1.77, O23 1.78, O18 1.91, O7 1.93"}, "bader_charges_e": {"Ga1": 1.94, "Ga17": 1.94, "O28": -1.2}}, {"state": "Si(CH₃)₃(OCH₃)", "formula": "SiC₄H₁₂O", "bonded_neighbours_Å": {"Si1": "O14 1.65, C6 1.86, C10 1.87, C2 1.87"}, "bader_charges_e": {"Si1": 3.05, "C10": -0.73, "O14": -1.42}}, {"state": "SiF(CH₃)₃", "formula": "SiC₃H₉F", "bonded_neighbours_Å": {"Si1": "F2 1.61, C11 1.86, C3 1.86, C7 1.86"}, "bader_charges_e": {"Si1": 3.06, "F2": -0.88, "C11": -0.75}}]}, "run_times": ["r²SCAN+rVV10 relaxation in our DFT code, with the learned potential PET-MAD choosing the steps, 12 runs (132 to 148 atoms): 33 to 250 s each on 16 vCPUs (AMD EPYC, Intel Xeon).", "r²SCAN+rVV10 single point in our DFT code, with a search for lower electronic states, 12 runs (132 to 148 atoms): 56 to 312 s each on 16 vCPUs (AMD EPYC, Intel Xeon).", "search for low forms with the learned potential PET-MAD and D3(BJ), 7 runs (132 to 148 atoms): 1,574 to 3,847 s each on 16 vCPUs (AMD EPYC, Intel Xeon).", "search for low forms with the learned potential PET-MAD and D3(BJ), 3 runs (132 to 136 atoms): 1,759 to 1,982 s each on 32 vCPUs (AMD EPYC, Intel Xeon).", "rev-vdW-DF2 single point in our DFT code, with a search for lower electronic states, 5 runs (132 to 148 atoms): 44 to 142 s each on 16 vCPUs (AMD EPYC, Intel Xeon).", "RPBE single point in our DFT code, with a search for lower electronic states, 5 runs (132 to 148 atoms): 32 to 68 s each on 16 vCPUs (AMD EPYC, Intel Xeon).", "HSE06-D3(BJ) single point in our DFT code, with a search for lower electronic states, 3 runs (132 to 136 atoms): 14 to 20 s each on one H200.", "ωB97M-V single point in our DFT code, with a search for lower electronic states, 3 runs (132 to 136 atoms): 28 to 46 s each on one H200.", "HSE06-D3(BJ) single point in our DFT code, with a search for lower electronic states, 2 runs (144 to 148 atoms): 413 to 427 s each on 16 vCPUs (AMD EPYC).", "ωB97M-V single point in our DFT code, with a search for lower electronic states, 2 runs (144 to 148 atoms): 1,864 to 2,859 s each on 16 vCPUs (Intel Xeon).", "search for a molecule's low forms with the learned potential OrbMol-v2, 7 runs (2 to 31 atoms): 9 to 297 s each on 8 vCPUs (AMD EPYC, Intel Xeon).", "r²SCAN+rVV10 relaxation of a molecule in our DFT code, with the learned potential OrbMol-v2 choosing the steps, 9 runs (2 to 32 atoms): 12 to 183 s each on 16 vCPUs (AMD EPYC, Intel Xeon).", "r²SCAN+rVV10 single point of a molecule in our DFT code, with a search for lower electronic states, 6 runs (2 to 18 atoms): 29 to 57 s each on 8 vCPUs (AMD EPYC).", "rev-vdW-DF2 single point of a molecule in our DFT code, with a search for lower electronic states, 5 runs (2 to 18 atoms): 18 to 36 s each on 8 vCPUs (AMD EPYC).", "RPBE single point of a molecule in our DFT code, with a search for lower electronic states, 5 runs (2 to 18 atoms): 9 to 18 s each on 8 vCPUs (AMD EPYC).", "HSE06-D3(BJ) single point of a molecule in our DFT code, with a search for lower electronic states, 4 runs (2 to 14 atoms): 19 to 38 s each on 8 vCPUs (AMD EPYC).", "ωB97M-V single point of a molecule in our DFT code, with a search for lower electronic states, 3 runs (2 to 6 atoms): 61 to 80 s each on 8 vCPUs (AMD EPYC).", "r²SCAN+rVV10 single point of a molecule in our DFT code, with a search for lower electronic states, 3 runs (16 to 32 atoms): 43 to 111 s each on 16 vCPUs (AMD EPYC, Intel Xeon).", "rev-vdW-DF2 single point of a molecule in our DFT code, with a search for lower electronic states, 2 runs (16 to 32 atoms): 30 to 42 s each on 16 vCPUs (AMD EPYC, Intel Xeon).", "RPBE single point of a molecule in our DFT code, with a search for lower electronic states, 2 runs (16 to 32 atoms): 14 to 22 s each on 16 vCPUs (AMD EPYC).", "HSE06-D3(BJ) single point of a molecule in our DFT code, with a search for lower electronic states, 3 runs (16 to 32 atoms): 10 to 14 s each on one H200.", "ωB97M-V single point of a molecule in our DFT code, with a search for lower electronic states, 4 runs (14 to 32 atoms): 18 to 22 s each on one H200.", "a run of our DFT code that needed more memory (14 atoms): 55 s on 8 vCPUs (AMD EPYC)."]}